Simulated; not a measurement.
{"formula": "TiGeTe4", "space_group": "Cmc2_1", "property": "one free layer's structure and bands, and the energy to peel it off the crystal", "method": {"name": "r²SCAN+rVV10, with HSE06 for the gap that is marked so", "program": "dft", "known_error": "In our tests its exfoliation energies lay within the wide scatter of measurements for three crystals and 35% under the one measurement for a fourth, the gaps of 11 monolayers were on average a fifth narrower than tunnelling spectra give on a substrate (which itself narrows them), and the ionisation energies of three dichalcogenides were within 0.15 eV of the usual values on a substrate, so that with the narrow gaps their affinities came out 0.4 to 0.6 eV too large, while wide-gap BN's ionisation energy was 1.5 eV too small. Those tests were all without HSE06."}, "notes": ["The layer's other figures leave out spin–orbit coupling.", "The shortest contact between the crystal's layers is Te–Te.", "The layer was relaxed with about 14 Å of vacuum between its images, keeping its symmetry, and wasn't tested for distortions or unstable vibrations. Its cell is converged to about 0.3% by its stress, with any steps made between relaxations in fixed cells.", "The space group and the ground state are the bulk crystal's, as are the sizes of the errors in the later notes, though their warnings about the method hold for the layer too."], "caution": "Some of these results are doubtful; see the notes after them.", "values": {"exfoliation_energy_meV_per_Å2": 23.0, "exfoliation_energy_meV_per_atom": 81, "layer_band_gap_eV": 0.64, "layer_gap_is_direct": true, "layer_valence_top_at": "Γ", "layer_conduction_bottom_at": "Γ", "layer_band_gap_hse06_eV": 1.03, "layer_band_gap_with_spin_orbit_eV": 0.52, "layer_ionisation_energy_eV": 4.79, "layer_electron_affinity_eV": 4.15, "layer_magnetic_order": "none", "layer_thickness_between_outermost_nuclei_Å": 7.16, "layer_strain_when_freed_percent": {"least": -0.5, "greatest": -0.3}, "layer_spacing_in_the_crystal_Å": 8.0, "shortest_contact_between_layers_Å": 3.68}, "structure": {"free_layer": {"layer_group_in_its_standard_setting": "pm2_1n", "cell": {"a": 3.896, "b": 10.8, "gamma": 90.0}, "columns": ["element", "x", "y", "height_Å"], "atoms": [["Ti", 0.5, 0.5186, -1.535], ["Ti", 0.0, 0.0186, 1.535], ["Ge", 0.0, 0.2018, -0.316], ["Ge", 0.5, 0.7018, 0.316], ["Te", 0.0, 0.4801, -3.581], ["Te", 0.0, 0.7042, -2.381], ["Te", 0.5, 0.2419, -2.092], ["Te", 0.5, 0.942, -0.379], ["Te", 0.0, 0.442, 0.379], ["Te", 0.0, 0.7419, 2.092], ["Te", 0.5, 0.2042, 2.381], ["Te", 0.5, 0.9801, 3.581]], "relaxed_in": "r²SCAN+rVV10"}, "bulk_crystal": {"cell": {"a": 3.906, "b": 16.006, "c": 10.859}, "sites": [["Ti", "4a", 0, 0.1544, 0], ["Ge", "4a", 0, 0.2696, 0.1838], ["Te", "4a", 0, 0.1206, 0.7272], ["Te", "4a", 0, 0.2254, 0.4241], ["Te", "4a", 0, 0.3952, 0.6853], ["Te", "4a", 0, 0.4754, 0.4659]], "relaxed_in": "r²SCAN+rVV10", "starting_structure": "a calculated one, made by putting other elements into a structure from the Materials Project or the Crystallography Open Database and relaxing it with the learned potential PET-OMat"}}, "ground_state": {"method": "r²SCAN+rVV10", "program": "dft", "energy_above_hull_meV_per_atom": 8, "magnetic_order": "none"}, "notes_on_the_results": {"notes": ["Where the edges lie is less sure than the gap, since other valleys may come close.", "In HSE06, by the DFT code, at the same positions and without spin–orbit coupling, the layer's gap is 1.03 eV, direct or nearly so. The crystal's gap in HSE06 is 0.73 eV.", "In the DFT code's r²SCAN+rVV10, the layer's gap is 0.52 eV with spin–orbit coupling and 0.64 eV without.", "The remaining notes are on the crystal's structure and ground state.", "In r²SCAN+rVV10, a gap as narrow as this crystal's is often half the real one, or less."]}, "run_times": {"this_property": ["r²SCAN+rVV10 single point, 8 runs (12 atoms): from 16 s (16 k-points, cell with vacuum) to 58 s (120 k-points) on 4 vCPUs (AMD EPYC), summing to 6.2 min.", "r²SCAN+rVV10 single point, 2 runs (12 atoms, 120 k-points): 14 to 20 s each on 16 vCPUs (AMD EPYC).", "r²SCAN+rVV10 relaxation in a fixed cell, 4 runs (12 atoms, 24 k-points, cell with vacuum): from 19 s (6 steps) to 28 s (5 steps) on 16 vCPUs (AMD EPYC), summing to 1.7 min.", "r²SCAN+rVV10 single point with band energies, 4 runs (12 atoms, 24 k-points, cell with vacuum): from 16 s (bands at 8 k-points) to 45 s (bands at 57 k-points) on 16 vCPUs (AMD EPYC), summing to 2.1 min.", "HSE06 single point with band energies (12 atoms, 10 k-points, bands at 4 k-points, cell with vacuum): 46 s on 32 vCPUs (AMD EPYC).", "HSE06 single point with band energies (12 atoms, 81 k-points, bands at 5 k-points): 2.4 min on 16 vCPUs (AMD EPYC).", "HSE06 single point (12 atoms, 10 k-points, cell with vacuum): 3.1 min on 32 vCPUs (AMD EPYC).", "HSE06 single point (12 atoms, 81 k-points): 4.1 min on 16 vCPUs (AMD EPYC).", "r²SCAN+rVV10+SOC single point with band energies, 2 runs (12 atoms, 16 k-points, cell with vacuum): 56 s (bands at 12 k-points) and 61 s (with a search for the band edges over many further k-points) on 16 vCPUs (AMD EPYC).", "Together these used 5.9 vCPU-hours."]}}